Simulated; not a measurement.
{"series": "infrared bands: on several surfaces: first HfCl₄ binds at X–H and loses Cl as HCl; and in this step the grafted group loses Cl as HCl to another X–H", "what_changes": "the surface", "about": "These values are gathered from the members' own records, and the series may have further members that aren't given here. A pair of members is compared in the methods that have both. The methods disagree on it if two put it in opposite orders, each by more than any stated margin, and it's otherwise too close to tell if one is within that margin. Signs are counted likewise. A percentage is null where the mean size is within the margin. Agreement between methods doesn't show that they're right.", "quantities": [{"quantity": "the harmonic wavenumber of the highest heavy-atom stretch of Hal on M, after the step, in cm⁻¹", "methods_and_checks": [{"for": ["Si(100)-(2×1), with one OH and one H on each dimer, and every OH on the same side of the row"], "about": "Plane-wave PAW DFT on slabs in VASP 6.6.1, with each method's force constants at its own minimum, for the atoms around the named group alone. In the quantity's name, M stands for an added group's central atom, A for one of the face's own atoms other than C, N, O or a chalcogen, and Hal for a halogen. A mean is over r²SCAN+rVV10's modes of that motion, by our code's assignment, whatever their phase or intensity, so neither it nor a highest mode need be where a member's band peaks. The other methods' modes are matched to those. Anharmonicity, which these values lack, lowers a stretch of H by about 4%, or more if it's hydrogen-bonded. Against 31 measured bands of groups on semiconductors, r²SCAN+rVV10's wavenumbers (with anharmonicity for stretches of H, and otherwise harmonic) are a median 0.6% off, or 12 cm⁻¹, with 12 too high. 30 are within 6%, and the worst is 7% off. Of 23 differences of 20 cm⁻¹ or more between like bands, 23 have the right sign, and their median error is 30%. That passed our marks, which were a median of 2.5%, nine in ten within 6%, four signs in five, and differences to 50%."}, {"for": ["amorphous HfO₂ with 6.7 OH per nm²", "amorphous InGaZnO₄ with 6.9 OH per nm²", "hydroxylated hexagonal La₂O₃(0001), with 10.0 OH per nm²", "hydroxylated monoclinic HfO₂(-111), with 2.3 terminal OH and 2.3 bridging OH per nm²", "hydroxylated monoclinic HfO₂(001), with 7.6 bridging OH per nm²", "hydroxylated α-Al₂O₃(0001), with 15.3 bridging OH per nm²"], "about": "Plane-wave PAW DFT on slabs in VASP 6.6.1, with each method's force constants at its own minimum, for the atoms around the named group alone. In the quantity's name, M stands for an added group's central atom, A for one of the face's own atoms other than C, N, O or a chalcogen, and Hal for a halogen. A mean is over r²SCAN+rVV10's modes of that motion, by our code's assignment, whatever their phase or intensity, so neither it nor a highest mode need be where a member's band peaks. The other methods' modes are matched to those. Anharmonicity, which these values lack, lowers a stretch of H by about 4%, or more if it's hydrogen-bonded. Against 27 measured bands of groups on oxides and nitrides, mostly as powders or films, r²SCAN+rVV10's wavenumbers (with anharmonicity for stretches of H, and otherwise harmonic) are a median 1.5% off, or 27 cm⁻¹, with 11 too high. 25 are within 6%, and the worst is 9% off. Of 24 differences of 20 cm⁻¹ or more between like bands, 19 have the right sign, and their median error is 60%. 2 more measured bands couldn't be matched with a calculated one. 1 hadn't finished, and couldn't turn the verdict. That missed our marks, which were a median of 2.5%, nine in ten within 6%, four signs in five, and differences to 50%."}], "members": [{"member": "Si(100)-(2×1), with one OH and one H on each dimer, and every OH on the same side of the row", "note": "Here it's the highest heavy-atom stretch of Cl on Hf.", "r²SCAN+rVV10": 389.0, "rev-vdW-DF2": 378.0, "PBEsol": 385.0}, {"member": "amorphous HfO₂ with 6.7 OH per nm²", "note": "Here it's the highest heavy-atom stretch of Cl on Hf.", "r²SCAN+rVV10": 314.0, "rev-vdW-DF2": 306.0, "PBEsol": 309.0}, {"member": "amorphous InGaZnO₄ with 6.9 OH per nm²", "note": "Here it's the highest heavy-atom stretch of Cl on Hf.", "r²SCAN+rVV10": 376.0, "rev-vdW-DF2": 367.0, "PBEsol": 374.0}, {"member": "hydroxylated hexagonal La₂O₃(0001), with 10.0 OH per nm²", "note": "Here it's the highest heavy-atom stretch of Cl on Hf.", "r²SCAN+rVV10": 327.0, "rev-vdW-DF2": 320.0, "PBEsol": 318.0}, {"member": "hydroxylated monoclinic HfO₂(-111), with 2.3 terminal OH and 2.3 bridging OH per nm²", "note": "Here it's the highest heavy-atom stretch of Cl on Hf. Its own record lists a doubt.", "r²SCAN+rVV10": 375.0, "rev-vdW-DF2": 365.0, "PBEsol": 370.0}, {"member": "hydroxylated monoclinic HfO₂(001), with 7.6 bridging OH per nm²", "note": "Here it's the highest heavy-atom stretch of Cl on Hf.", "r²SCAN+rVV10": 369.0, "rev-vdW-DF2": 361.0, "PBEsol": 366.0}, {"member": "hydroxylated α-Al₂O₃(0001), with 15.3 bridging OH per nm²", "note": "Here it's the highest heavy-atom stretch of Cl on Hf. Its own record lists a doubt.", "r²SCAN+rVV10": 329.0, "rev-vdW-DF2": 322.0, "PBEsol": 327.0}], "agreement": {"margin": 10.0, "all methods": {"on_each_member's_sign": {"agree": 7, "disagree": 0}, "on_each_pair's_order": {"agree": 16, "disagree": 0, "too_close_to_tell": 5}}, "rev-vdW-DF2 against r²SCAN+rVV10": {"on_each_member's_sign": {"agree": 7, "disagree": 0}, "on_each_pair's_order": {"agree": 17, "disagree": 0, "too_close_to_tell": 4}, "mean_difference": -8.57, "mean_absolute_difference_as_percent_of_the_mean_size": 2.4, "mean_absolute_difference_in_changes_between_members_as_percent_of_their_mean_size": 5.1}, "PBEsol against r²SCAN+rVV10": {"on_each_member's_sign": {"agree": 7, "disagree": 0}, "on_each_pair's_order": {"agree": 16, "disagree": 0, "too_close_to_tell": 5}, "mean_difference": -4.29, "mean_absolute_difference_as_percent_of_the_mean_size": 1.2, "mean_absolute_difference_in_changes_between_members_as_percent_of_their_mean_size": 7.9}}}, {"quantity": "the harmonic wavenumber of the highest heavy-atom stretch of O on A and M, after the step, in cm⁻¹", "methods_and_checks": ["Plane-wave PAW DFT on slabs in VASP 6.6.1, with each method's force constants at its own minimum, for the atoms around the named group alone. In the quantity's name, M stands for an added group's central atom, A for one of the face's own atoms other than C, N, O or a chalcogen, and Hal for a halogen. A mean is over r²SCAN+rVV10's modes of that motion, by our code's assignment, whatever their phase or intensity, so neither it nor a highest mode need be where a member's band peaks. The other methods' modes are matched to those. Anharmonicity, which these values lack, lowers a stretch of H by about 4%, or more if it's hydrogen-bonded. Against 27 measured bands of groups on oxides and nitrides, mostly as powders or films, r²SCAN+rVV10's wavenumbers (with anharmonicity for stretches of H, and otherwise harmonic) are a median 1.5% off, or 27 cm⁻¹, with 11 too high. 25 are within 6%, and the worst is 9% off. Of 24 differences of 20 cm⁻¹ or more between like bands, 19 have the right sign, and their median error is 60%. 2 more measured bands couldn't be matched with a calculated one. 1 hadn't finished, and couldn't turn the verdict. That missed our marks, which were a median of 2.5%, nine in ten within 6%, four signs in five, and differences to 50%."], "members": [{"member": "amorphous InGaZnO₄ with 6.9 OH per nm²", "note": "Here it's the highest heavy-atom stretch of O on Hf and In.", "r²SCAN+rVV10": 870.0, "rev-vdW-DF2": 841.0, "PBEsol": 855.0}, {"member": "hydroxylated monoclinic HfO₂(-111), with 2.3 terminal OH and 2.3 bridging OH per nm²", "note": "Here it's the highest heavy-atom stretch of O on two Hf. Its own record lists a doubt.", "r²SCAN+rVV10": 822.0, "rev-vdW-DF2": 796.0, "PBEsol": 804.0}], "agreement": {"margin": 10.0, "all methods": {"on_each_member's_sign": {"agree": 2, "disagree": 0}, "on_each_pair's_order": {"agree": 1, "disagree": 0}}, "rev-vdW-DF2 against r²SCAN+rVV10": {"on_each_member's_sign": {"agree": 2, "disagree": 0}, "on_each_pair's_order": {"agree": 1, "disagree": 0}, "mean_difference": -27.5, "mean_absolute_difference_as_percent_of_the_mean_size": 3.3, "mean_absolute_difference_in_changes_between_members_as_percent_of_their_mean_size": 6.2}, "PBEsol against r²SCAN+rVV10": {"on_each_member's_sign": {"agree": 2, "disagree": 0}, "on_each_pair's_order": {"agree": 1, "disagree": 0}, "mean_difference": -16.5, "mean_absolute_difference_as_percent_of_the_mean_size": 2.0, "mean_absolute_difference_in_changes_between_members_as_percent_of_their_mean_size": 6.2}}}]}